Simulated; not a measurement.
{"formula": "Rb2Bi2Ga2O7", "space_group": "P-3m1", "property": "spin–orbit splittings at the band edges", "method": {"name": "r²SCAN with spin–orbit coupling", "program": "dft", "known_error": "In our tests on 11 semiconductors with no atom heavier than tellurium, r²SCAN's split-off energies were typically 5% under the measured ones (in Carrier and Wei, arXiv:cond-mat/0403409), while its gaps are usually too narrow, and its spin splittings have had only one test against measurement (Sakano et al., arXiv:1205.3005)."}, "notes": ["The bands, and so the gap, were made self-consistent with spin–orbit coupling, with no atom moved.", "The crystal has an inversion, which with time reversal keeps every level twofold, so no band's spins are split."], "structure": {"cell": {"a": 5.867, "c": 8.541}, "sites": [["Rb", "2d", "1/3", "2/3", 0.4126], ["Bi", "2d", "1/3", "2/3", 0.851], ["Ga", "2c", 0, 0, 0.212], ["O", "1a", 0, 0, 0], ["O", "6i", 0.1692, 0.8308, 0.7102]], "relaxed_in": "r²SCAN", "starting_structure": "a calculated one, made by putting other elements into a structure from the Materials Project or the Crystallography Open Database and relaxing it with the learned potential PET-OMat"}, "values": {"r²SCAN_gap_without_the_coupling_eV": 3.72, "r²SCAN_gap_with_the_coupling_eV": 3.67, "valence_top_at": "L", "conduction_bottom_at": "K", "valence_spin_splitting_meV": 0, "valence_spin_splitting_coefficient_α_eV_Å": 0, "conduction_spin_splitting_meV": 0, "conduction_spin_splitting_coefficient_α_eV_Å": 0}, "ground_state": {"method": "r²SCAN", "program": "dft", "energy_above_hull_meV_per_atom": 1, "magnetic_order": "none"}, "notes_on_the_results": {"notes": ["Without the coupling, neither edge is a threefold level that lies clear of the other bands, so no split-off energy is given.", "The remaining notes are on the crystal's structure and ground state.", "Without spin–orbit coupling, a wide gap in r²SCAN of an oxide of Bi is typically within about 10% of the measured edge of absorption."]}, "run_times": {"this_property": ["r²SCAN+SOC single point with band energies (13 atoms, 36 k-points, with a search for the band edges over many further k-points): 16 s on 16 vCPUs (Intel Xeon)."]}}